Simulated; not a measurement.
{"formula": "TlAgSn2Cl6", "space_group": "P1", "property": "band gap", "method": {"name": "HSE06, without phonons or spin–orbit coupling, but for the values that name the coupling", "program": "dft", "known_error": "In our tests on 80 compounds of Cu or Ag, HSE06 missed the measured gap by 0.35 eV on average, and was usually too narrow."}, "notes": ["HSE06's band edges were sought on its k-mesh, at points where the ground state's bands lie at or near their edges, and where its own levels pointed to a narrower gap. So a place that symmetry doesn't fix is usually taken from those bands, and is only rough.", "The change that spin–orbit coupling makes to the gap is from HSE06 made self-consistent with it.", "If this is a halide perovskite, its gap with the coupling is far too narrow: in our tests by 0.5 eV with germanium, and in static cubic cells by 1.1 to 2.1 with tin and 1.5 with lead.", "Coordinates of k are in the reciprocal axes of the conventional cell."], "caution": "The crystal's structure or ground state is in some doubt; see the notes after the results.", "structure": {"cell": {"a": 6.41, "b": 6.525, "c": 7.815, "alpha": 70.57, "beta": 70.29, "gamma": 69.08}, "sites": [["Tl", "1a", 0, 0, 0], ["Ag", "1a", 0.5749, 0.401, 0.5112], ["Sn", "1a", 0.2526, 0.3095, 0.2295], ["Sn", "1a", 0.7764, 0.734, 0.7037], ["Cl", "1a", 0.2585, 0.6521, 0.3176], ["Cl", "1a", 0.5296, 0.0402, 0.8738], ["Cl", "1a", 0.4045, 0.6139, 0.7875], ["Cl", "1a", 0.6553, 0.004, 0.4069], ["Cl", "1a", 0.8639, 0.5244, 0.1382], ["Cl", "1a", 1.0101, 0.1991, 0.5653]], "relaxed_in": "r²SCAN+rVV10", "starting_structure": "a calculated one from the Alexandria database"}, "values": {"band_gap_eV": 3.44, "gap_type": "indirect, but nearly direct", "valence_top_at": "zone-boundary point k = (0.5, 0.5, 0)", "conduction_bottom_at": "near k = (0.49, 0.58, 0.12)", "least_direct_gap_eV": 3.45, "least_direct_gap_at": "zone-boundary point k = (0.5, 0.5, 0)", "band_gap_with_spin_orbit_eV": 3.29, "gap_type_with_spin_orbit": "indirect", "least_direct_gap_with_spin_orbit_eV": 3.33}, "ground_state": {"method": "r²SCAN+rVV10", "program": "dft", "energy_above_hull_meV_per_atom": 55, "band_gap_eV": 2.92, "band_gap_with_spin_orbit_eV": 2.76, "magnetic_order": "none"}, "notes_on_the_results": {"notes": ["At their nearest, the two edges' k-points lie 0.12 Å⁻¹ apart.", "The remaining notes are on the crystal's structure and ground state.", "The crystal's relaxation moved far from the starting structure."]}, "run_times": {"this_property": ["HSE06 single point with band energies, 2 runs (10 atoms): 14 s (36 k-points, bands at 7 k-points) and 34 s (18 k-points, bands at 4 k-points) on 16 vCPUs.", "HSE06+SOC single point with band energies (10 atoms, 18 k-points, bands at 4 k-points): 4.4 min on 16 vCPUs (Intel Xeon).", "Together these used 83 vCPU-minutes."]}}